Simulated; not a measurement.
{"formula": "LiTl2CoF6", "space_group": "Immm", "property": "orbital make-up of the electronic states", "method": {"name": "r²SCAN+U (U = 2.3 eV on Co), with Löwdin's projections of the states", "program": "our DFT code", "known_error": "In our tests on eleven compounds of Cr to Ni, VASP's U, which acts on other orbitals than our DFT code's, gave the d states 1 to 9 points more of the valence edge, in one made the lowest empty state another band's, and moved the d states' centre up by up to 0.4 eV and the anion's p down by up to 0.6 in the five where those were compared, while another choice of orbitals often changes a share by 10 to 60% of itself."}, "notes": ["Our DFT code projects the states on free atoms' orbitals, made orthogonal by Löwdin's method, and our own script averages over energy, so counts and shares are approximate.", "A shell's centre is the mean energy of the middle 80% of its filled states, over all its element's atoms, and its marks are the means around their 10% and 90% points. Its count includes its share of the bonds, so a formally empty shell has one too.", "What a shell has below the lowest energy that is counted, as in the 2s bands of N, O and F, is left out, so its count can be short.", "Energies are from the valence-band top, and states are counted down to −12 eV, or −17 for Tl 6s. A shell may have gaps between its marks, so its centre is a mean and needn't be a level. Weight in a distant band can pull a mark far out, and the centre too.", "The U lowers the filled states of the shell that it acts on and raises the empty ones, so these figures depend on its size.", "The shares of the highest filled and the lowest empty state are means over any states that are degenerate with them. Those within 0.3 eV can differ, since a flatter band nearby can outweigh that state.", "The rest of the states lies in shells that aren't named, such as most elements' outer s, or in no orbital, as between the atoms. Most metals' empty p shells aren't projected on, so their neighbours' counts and shares take in part of that weight.", "These states are calculated without spin–orbit coupling, which would split Tl 6p.", "The remaining notes are on the crystal's structure and ground state.", "In our tests on five chlorides and bromides, the gap in r²SCAN with a U was up to 1.5 eV too narrow. We have tested no fluoride, whose gap may be several eV too narrow.", "r²SCAN+U can choose the wrong magnetic order, or give one to a crystal that really has none.", "With a U, an order of the d orbitals can distort a crystal far more than it really does."], "caution": "The crystal's structure or ground state is in some doubt; see the notes after the results.", "values": {"filled_shells": {"Tl 6s": {"electrons_per_atom": 1.9, "centre_eV": -1.85, "lower_mark_eV": -5.0, "upper_mark_eV": -0.2}, "Tl 6p": {"electrons_per_atom": 0.5, "centre_eV": -3.6, "lower_mark_eV": -5.0, "upper_mark_eV": -1.8}, "Co 3d": {"electrons_per_atom": 6.6, "centre_eV": -5.55, "lower_mark_eV": -7.5, "upper_mark_eV": -1.7}, "F 2p": {"electrons_per_atom": 5.7, "centre_eV": -3.32, "lower_mark_eV": -5.1, "upper_mark_eV": -1.9}}, "shares_within_0.3_eV_of_the_valence_band_top_percent": {"Tl 6s": 58, "F 2p": 37, "Co 3d": 3, "Tl 6p": 1, "the rest": 1}, "shares_within_0.3_eV_of_the_conduction_band_bottom_percent": {"Co 3d": 85, "F 2p": 13, "Tl 6s": 1, "Tl 6p": 1}, "shares_of_the_highest_filled_state_percent": {"Tl 6s": 59, "F 2p": 37, "Co 3d": 3, "the rest": 1}, "shares_of_the_lowest_empty_state_percent": {"Co 3d": 84, "F 2p": 14, "Tl 6p": 1, "the rest": 1}}, "structure": {"cell": {"a": 5.798, "b": 5.829, "c": 8.171}, "sites": [["Li", "2a", 0, 0, 0], ["Tl", "4j", 0.5, 0, 0.2508], ["Co", "2c", 0.5, 0.5, 0], ["F", "4i", 0, 0, 0.2586], ["F", "8n", 0.2692, 0.2629, 0]], "relaxed_in": "r²SCAN+U (U = 2.3 eV on Co)", "starting_structure": "a calculated one from the Open Quantum Materials Database"}, "ground_state": {"method": "r²SCAN+U", "program": "our DFT code", "energy_above_hull_meV_per_atom": 47, "magnetic_order": "antiferromagnetic"}, "notes_on_the_results": {"notes": ["The remaining notes are on the crystal's structure and ground state.", "The crystal's structure is within 0.1 Å of space group Fm-3m.", "The crystal's relaxation began in space group Fm-3m with 10 atoms in the primitive cell, and didn't keep that symmetry.", "Another structure of this formula, one from OQMD in space group R-3m, lies 7 meV per atom below the crystal.", "The electrons with a U may settle in several states, and this is the lowest that a search found in this cell."]}, "run_times": {"this_property": ["Our DFT code, r²SCAN+U single point with density of states (20 atoms, 75 k-points, 700-point k-mesh for the density of states, spin-polarised): 73 s on 16 vCPUs (Intel Xeon)."]}}